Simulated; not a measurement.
{"material": "amorphous C₄₇Si₄₆H₇ at 2.672 g/cm³", "nominal_atomic_percent": {"C": 47.0, "H": 7.0, "Si": 46.0}, "how_its_cells_were_made": "Learned potentials (NEPs) cooled 6 melts of about 105 atoms (starting temperature 3700 to 4000 K) at 33 to 140 K/ps, at the stated density. Of several coolings of each, the amorphous one of lowest energy was annealed by the learned potential PET-MAD. The amorphous ones were 1 from NEP89 and 5 from the NEP fitted to PBEsol. VASP, in r²SCAN+rVV10 without spin, then relaxed each glass's atoms at 0 K. Springs hindered gas molecules from forming while it was hot. The density is an input. So fast a quench leaves far more dangling bonds than a real film has, and the composition may really crystallise or unmix.", "cell": "Number 1 of 6. One cell's values scatter about the glass's.", "atoms_in_the_cell": {"C": 50, "H": 8, "Si": 49}, "structure": {"method": "A learned potential's quench, last relaxed in r²SCAN+rVV10 by our DFT code.", "cubic_cell_side_angstrom": 10.724, "positions_angstrom": {"C": [[6.45, 7.06, 4.89], [10.49, 5.73, 0.55], [5.56, 5.65, 2.12], [0.75, 1.0, 8.59], [0.12, 8.71, 7.99], [3.94, 4.17, 6.92], [8.06, 8.92, 7.31], [8.97, 8.35, 4.43], [10.0, 4.52, 8.47], [9.14, 5.94, 5.89], [6.26, 6.29, 7.96], [1.69, 3.52, 9.29], [8.49, 5.8, 2.83], [8.28, 3.29, 1.21], [5.41, 2.69, 0.92], [4.91, 4.62, 9.74], [10.25, 0.09, 5.77], [6.89, 3.58, 7.16], [1.01, 3.86, 4.91], [4.43, 9.62, 9.51], [7.48, 6.16, 8.56], [5.13, 1.49, 3.78], [3.6, 10.12, 1.84], [2.93, 0.7, 1.66], [3.38, 5.98, 4.32], [4.03, 3.51, 5.72], [10.41, 3.14, 8.05], [9.96, 0.6, 8.57], [10.27, 7.5, 8.28], [7.38, 0.63, 10.37], [0.42, 2.26, 2.29], [2.23, 1.09, 4.57], [1.47, 8.93, 5.19], [4.7, 1.69, 8.76], [1.53, 6.12, 6.73], [7.03, 4.04, 4.3], [5.75, 9.14, 8.98], [0.45, 9.8, 2.76], [7.56, 2.87, 8.34], [1.8, 10.72, 7.82], [4.08, 8.08, 6.56], [3.18, 3.46, 2.83], [4.72, 8.44, 3.32], [1.53, 9.13, 8.08], [0.82, 2.53, 8.52], [3.9, 9.64, 3.1], [0.67, 6.58, 3.55], [7.99, 9.22, 3.59], [7.82, 4.51, 0.29], [2.41, 2.91, 10.55]], "H": [[6.05, 0.95, 3.52], [8.19, 10.3, 3.69], [7.3, 1.05, 2.29], [0.74, 3.65, 5.95], [6.42, 2.76, 6.52], [1.95, 8.8, 9.04], [8.03, 9.01, 2.51], [4.55, 2.18, 7.79]], "Si": [[4.54, 7.2, 4.95], [1.41, 0.05, 5.89], [2.51, 4.92, 7.94], [8.21, 4.48, 9.15], [7.06, 1.84, 1.05], [4.96, 9.73, 6.04], [4.84, 7.35, 1.82], [1.41, 0.73, 2.82], [5.58, 2.98, 4.75], [8.76, 6.03, 1.02], [6.59, 10.07, 7.58], [9.99, 2.55, 0.75], [8.04, 7.54, 5.89], [9.08, 2.02, 7.62], [3.69, 6.12, 9.57], [2.18, 7.99, 6.66], [10.58, 9.67, 0.89], [3.89, 0.24, 4.45], [6.58, 1.34, 8.84], [10.37, 2.98, 3.9], [5.95, 4.53, 0.6], [6.79, 5.78, 3.55], [9.33, 0.59, 10.36], [6.27, 8.81, 4.22], [2.58, 2.95, 4.58], [4.23, 2.09, 2.21], [0.95, 5.71, 1.87], [9.04, 1.51, 5.26], [0.15, 4.4, 10.11], [8.5, 7.75, 8.74], [5.0, 7.61, 8.17], [2.06, 0.99, 10.63], [8.7, 8.27, 0.32], [9.65, 9.96, 7.34], [2.75, 6.86, 0.97], [4.42, 9.18, 0.51], [1.59, 8.31, 3.38], [8.11, 4.31, 5.83], [1.66, 5.65, 4.89], [3.42, 0.29, 8.9], [6.76, 9.57, 10.58], [9.59, 6.61, 4.05], [8.47, 3.92, 3.0], [4.27, 2.91, 10.14], [5.47, 4.61, 7.9], [10.44, 9.45, 4.53], [10.47, 5.97, 7.34], [3.78, 5.23, 2.74], [1.75, 3.47, 1.63]]}}, "density": {"method": "It's an input.", "g_per_cm3": 2.67}, "pressure": {"method": "The static pressure at that density, in r²SCAN+rVV10 by our DFT code.", "known_error": "It was within 1.5 GPa of VASP's in 19 films. It depends on the quench, and isn't a prediction of a deposited film's stress.", "gpa": -1.1}, "thermal_conductivity": {"method": "Calculated by the harmonic theory of Allen and Feldman, in r²SCAN+rVV10 without spin, by our plane-wave PAW DFT code. That relaxed the cell's atoms again at its volume, to 0.003 eV/Å, and found its force constants by perturbation theory, at 500 eV and the k-point (¼, ¼, ¼). They were interpolated to 4×4×4 wavevectors. The long-ranged forces of the Born charges are left out in this cell, where the filled and empty levels at that k-point, which may be a defect's, lie within 0.5 eV, and the levels there are smeared by 0.05 eV. A mode's diffusivity sums its couplings to the others by the heat flux, and we gave that sum's delta function a Gaussian's standard deviation of 1.7 meV, which is four spacings of the lower half of the modes. The modes have Bose–Einstein statistics, and the structure is frozen at every temperature. Anharmonicity, the long free paths of sound waves, any electrons' heat and a film's interfaces are left out.", "known_error": "It failed its check, and can read far too low. For 17 films of silicon nitride, silicon and carbon at room temperature, it gave a median 0.7 of the measured value, and 0.4 to 1.0 for eight in ten. It told them apart no better than one constant does. Hydrogenated silicon came out at a third of the measured value, and a bulk diamond-like carbon at under a tenth. Three carbon films read 0.8 to 1.5 at room temperature, and 0.4 to 0.9 at 100 K.", "cautions": ["Some of these results are doubtful; see the notes after them."], "at_300_k_w_per_m_k": 1.03, "along_x_y_and_z_at_300_k_w_per_m_k": [1.08, 1.04, 0.979], "by_temperature_w_per_m_k": {"100 K": 0.437, "150 K": 0.677, "200 K": 0.843, "250 K": 0.955, "300 K": 1.03, "400 K": 1.12, "500 K": 1.17, "600 K": 1.2}, "notes_on_the_results": {"cautions": ["In this cell, halving or doubling the Gaussian changes the value at 100 K by 17%."]}}, "run_times": ["r²SCAN+rVV10 relaxation, perturbation theory and Allen–Feldman sums in our DFT code (107 atoms): 518 s on 16 vCPUs (AMD EPYC)."]}